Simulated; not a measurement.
{"formula": "Mn3Al5", "space_group": "Cmmm", "property": "relaxed structure and formation energy", "method": {"name": "r²SCAN", "program": "dft", "known_error": "On magnetic metals in our tests, it missed measured formation enthalpies by 0.08 eV per atom and volumes by 2% on average. Its competing phases and elements may have used any of our builds. Put on one zero, their energies agreed within 0.13 meV per atom in nine of ten, but about one magnetic run in fifty ended in another state."}, "notes": ["A learned potential took the relaxation's first steps, and DFT finished it. No distortion of lower symmetry was looked for, except any that an order of spins or orbitals brings, so the crystal may be unstable against one.", "The hull is built from a list of measured and predicted phases of these elements, in the same method. Most of those were relaxed by a learned potential and then loosely by DFT, which in a few left the potential's cell as it was.", "In our tests the cohesive energies of 22 transition metals missed by 0.4 eV per atom on average, and a compound carries its elements' errors in proportion.", "The states at the Fermi level are averaged over about 0.1 eV.", "A label such as Mn1 counts that element's sites, in the structure's order.", "The formation energy is relative to antiferromagnetic δ-Mn (lower in r²SCAN than its usual form) and fcc Al.", "r²SCAN can give a metal moments that are too large, or that the real one lacks, and can choose the wrong order.", "r²SCAN's large moments on Mn made several metals' volumes over 5% too large in our tests."], "values": {"formation_energy_eV_per_atom": -0.276, "energy_above_hull_meV_per_atom": 8, "cohesive_energy_eV_per_atom": 3.73, "band_gap_eV": 0.0, "states_at_fermi_level_per_eV_per_atom": 0.36, "unenhanced_sommerfeld_coefficient_mJ_per_K2_per_mol_of_atoms": 0.85, "density_g_per_cm3": 4.4, "volume_Å3_per_atom": 14.15, "magnetic_order": "antiferromagnetic", "kind_of_order_is_decided_in_this_method": true, "net_moment_μB_per_formula_unit": 0.0, "dimensions_of_bonding": 3, "is_polar": false, "nearest_neighbours_Å": {"Mn–Al": 2.61}, "neighbours": {"Mn1": "8 Al (4 at 2.61 and 4 at 2.72 Å) and 4 Mn at 2.79 Å [cuboctahedron]", "Mn2": "10 Al at 2.66 to 2.75 Å and 2 Mn at 2.79 Å [cuboctahedron]", "Al1": "4 Mn at 2.66 Å and 8 Al (4 at 2.72 and 4 at 2.80 Å) [cuboctahedron]", "Al2": "6 Mn (4 at 2.71 and 2 at 2.72 Å) and 6 Al (2 at 2.72 and 4 at 2.73 Å) [cuboctahedron]", "Al3": "6 Mn (2 at 2.61, 2 at 2.69 and 2 at 2.75 Å) and 6 Al (4 at 2.73 and 2 at 2.80 Å) [cuboctahedron]"}, "lowest_mixture_of_other_formulas": [{"formula": "MnAl", "space_group": "P4/mmm", "share_of_atoms": 0.536, "formation_energy_eV_per_atom": -0.324, "structure_is_from": "the Materials Project"}, {"formula": "Mn3Al10", "space_group": "P6_3/mmc", "share_of_atoms": 0.464, "formation_energy_eV_per_atom": -0.214, "structure_is_from": "the Materials Project"}], "energy_above_that_mixture_meV_per_atom": -3}, "structure": {"cell": {"a": 7.626, "b": 7.74, "c": 3.835}, "sites": [["Mn", "2a", 0, 0, 0], ["Mn", "4j", 0, 0.2614, 0.5], ["Al", "2b", 0.5, 0, 0], ["Al", "4e", 0.25, 0.25, 0], ["Al", "4h", 0.2326, 0, 0.5]], "relaxed_in": "r²SCAN", "before_relaxation": {"source": "a calculated one from the Alexandria database", "space_group": "Cmmm", "cell": {"a": 7.611, "b": 7.618, "c": 3.795}, "sites": [["Mn", "2a", 0, 0, 0], ["Mn", "4j", 0, 0.2642, 0.5], ["Al", "2b", 0.5, 0, 0], ["Al", "4e", 0.25, 0.25, 0], ["Al", "4h", 0.2263, 0, 0.5]]}}, "notes_on_the_results": {"notes": ["The crystal lies 8 meV per atom above another structure of this formula, one from Alexandria in space group I4/mmm. That structure has a formation energy of −0.283 eV per atom and 14.1 Å³ per atom, and is listed with 8 atoms in its primitive cell. On its own mesh of k-points, that structure's gap is zero in r²SCAN."]}, "run_times": {"relaxation_and_ground_state": ["The learned potential PET-OMat, first guess at the structure, which DFT may not use (8 atoms): 9 s on 4 vCPUs (AMD EPYC).", "r²SCAN single point, 6 runs (8 atoms, spin-polarised): from 8 s (72 k-points) to 15 s (350 k-points, light settings) on 4 vCPUs (AMD EPYC), summing to 66 s.", "r²SCAN single point, 12 runs (spin-polarised): from 6 s (16 atoms, 192 k-points, light settings) to 11 s (16 atoms, 400 k-points) on 16 vCPUs (AMD EPYC), summing to 89 s.", "r²SCAN relaxation, 4 runs (spin-polarised): from 10 s (8 atoms, 350 k-points, 5 steps) to 14 s (8 atoms, 800 k-points, 5 steps) on 16 vCPUs (AMD EPYC), summing to 48 s.", "r²SCAN single point with band energies (16 atoms, 400 k-points, bands at 166 k-points, spin-polarised): 15 s on 16 vCPUs (AMD EPYC).", "Together these used 46 vCPU-minutes."]}}